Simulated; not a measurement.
{"formula": "Y8BTe4S3", "space_group": "R-3m", "property": "electric field gradients and quadrupole couplings", "method": {"name": "r²SCAN+rVV10", "program": "dft", "known_error": "In our tests on 74 crystals, 83 quadrupole couplings of various elements lay typically 10% from the measured ones, and within 25% four times in five, though small ones can be far off."}, "notes": ["The gradients are for atoms at rest. Vzz is the tensor's principal value of largest size. A coupling is the size of eQVzz/h, for the isotope's tabulated quadrupole moment Q (Stone, IAEA, INDC(NDS)-0833, 2021). A site's number counts its element's sites in the structure's order.", "Spin–orbit coupling is left out, which can move the gradients at and beside Te. In our tests it moved some heavy elements' by next to nothing, and Bi's in Bi₂Se₃ by over half."], "caution": "Some of these results are doubtful; see the notes after them.", "structure": {"cell": {"a": 8.089, "c": 20.881}, "sites": [["Y", "6c", 0, 0, 0.2641], ["Y", "18h", 0.1563, 0.8437, 0.0678], ["B", "3a", 0, 0, 0], ["Te", "3b", 0, 0, 0.5], ["Te", "9d", 0.5, 0, 0.5], ["S", "9e", 0.5, 0, 0]], "relaxed_in": "r²SCAN+rVV10", "starting_structure": "a calculated one from the Alexandria database"}, "values": {"sites": {"Y1": {"Vzz_1e21_V_per_m2": 0.89, "asymmetry": 0.0}, "Y2": {"Vzz_1e21_V_per_m2": -5.17, "asymmetry": 0.03}, "B": {"Vzz_1e21_V_per_m2": -0.06, "asymmetry": 0.0, "Vzz_axis": "along c", "isotope": "11B", "quadrupole_coupling_size_MHz": 0.057, "highest_NQR_line_MHz": 0.029}, "Te1": {"Vzz_1e21_V_per_m2": 8.65, "asymmetry": 0.0}, "Te2": {"Vzz_1e21_V_per_m2": 8.1, "asymmetry": 0.47}, "S": {"Vzz_1e21_V_per_m2": -0.69, "asymmetry": 0.85, "isotope": "33S", "quadrupole_coupling_size_MHz": 1.16, "highest_NQR_line_MHz": 0.644}}}, "ground_state": {"method": "r²SCAN+rVV10", "program": "dft", "energy_above_hull_meV_per_atom": 11, "magnetic_order": "none"}, "notes_on_the_results": {"notes": ["By Löwdin's projections, B's p orbital along the axis of Vzz holds 0.96 electrons, and the two across it 0.94 each on average. These counts move charge from anions to cations, so they compare only between sites with like neighbours, and to about 0.03 electron. In our tests an imbalance of under 0.2 electron followed the gradient poorly.", "At Y1, Y2, Te1, Te2 and S, a coarser mesh of k-points may change the gradient by up to a quarter, or by 0.04 × 10²¹ V/m² where it is small.", "Where the asymmetry is near 1, Vzz's sign and axis say little."]}, "run_times": {"this_property": ["r²SCAN+rVV10 single point with electric field gradients, 2 runs (16 atoms): 17 s (6×6×6 k-mesh) and 19 s (8×8×8 k-mesh) on 16 vCPUs (AMD EPYC).", "r²SCAN+rVV10 single point (16 atoms, 700 k-points): 30 s on 16 vCPUs (AMD EPYC).", "Together these used 18 vCPU-minutes."]}}